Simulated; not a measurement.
{"formula": "Ba2ZnB6O12", "space_group": "P-1", "property": "phonon spectrum", "method": {"name": "harmonic phonons by finite displacements in r²SCAN", "program": "The DFT code for the forces and phonopy 4.13 for the interpolation, with our own scripts for the force constants and sums", "known_error": "In our tests of r²SCAN on insulators without moments, the highest optical frequency at Γ, without any longitudinal shift, was typically 1.3% from the measured one (91 crystals) and the entropy at 298 K 1.2% (62), with nine in ten within about 6 and 4%, but one soft polar mode was 30% too low."}, "notes": ["The force constants are from frozen waves at 8 distinct wavevectors, on a superlattice that is at least 14 Å across.", "The LO–TO splitting is from Born charges and ε∞ found by perturbation theory with r²SCAN.", "The sums over the modes are given whether or not the crystal survives to each temperature, and leave out anharmonicity and thermal expansion.", "An instability between the calculated wavevectors could be missed, as could a weak one to a uniform strain.", "The Debye temperature is that of a Debye spectrum with the same mean frequency, and can lie far from the usual one, which rests on the sound waves.", "The dispersion's lines are in the reciprocal axes of the conventional cell, and run from Γ up to the wave that doubles the primitive cell. A point with * is interpolated, which is least sure for the lowest branches, and can make a real mode imaginary. At ζ = 0 the longitudinal modes have their shift for that direction. Only the lowest and the highest modes are listed, and … stands for the rest.", "Wavevectors q are in the reciprocal axes of the conventional cell.", "The remaining notes are on the crystal's structure and ground state.", "The gap in r²SCAN is typically 20 to 30% too narrow, by our tests."], "values": {"has_imaginary_modes": false, "highest_frequency_cm-1": 1540, "optical_frequencies_at_gamma_cm-1": [44, 45, 49, 50, 73, 75, 82, 95, 97, 98, 103, 104, 107, 107, 113, 119, 119, 123, 123, 127, 130, 132, 134, 136, 138, 145, 147, 148, 148, 150, 160, 169, 177, 181, 191, 192, 201, 211, 214, 224, 228, 232, 240, 243, 254, 258, 286, 292, 296, 315, 324, 391, 393, 394, 396, 446, 452, 458, 459, 480, 480, 482, 484, 542, 553, 573, 574, 603, 608, 612, 613, 632, 636, 657, 662, 668, 674, 684, 689, 696, 700, 704, 708, 709, 736, 738, 757, 775, 776, 792, 793, 963, 965, 969, 971, 983, 984, 987, 988, 1120, 1120, 1159, 1159, 1231, 1232, 1252, 1256, 1261, 1276, 1299, 1306, 1366, 1376, 1405, 1408, 1411, 1413, 1419, 1421, 1506, 1519, 1520, 1532], "frequencies_at_zone_boundary_cm-1": {"q = (0, 0, 1/2)": [20, 23, 27, 27, 36, 54, 59, 61, 80, 83, 90, 90, 105, 106, 106, 109, 110, 114, 118, 119, 122, 125, 130, 131, 135, 136, 137, 139, 142, 147, 147, 150, 152, 163, 170, 175, 178, 188, 202, 202, 212, 214, 223, 228, 234, 240, 254, 257, 286, 291, 296, 299, 315, 326, 391, 393, 394, 396, 446, 452, 458, 458, 480, 480, 482, 484, 542, 553, 573, 574, 603, 609, 610, 613, 632, 636, 659, 660, 670, 673, 683, 689, 701, 704, 706, 708, 735, 738, 747, 757, 775, 776, 793, 793, 963, 965, 969, 971, 983, 984, 987, 988, 1120, 1120, 1159, 1159, 1231, 1232, 1250, 1256, 1264, 1275, 1299, 1306, 1367, 1376, 1405, 1408, 1409, 1417, 1419, 1419, 1507, 1516, 1525, 1531], "q = (1/2, 1/2, 1/2)": [37, 60, 63, 68, 71, 75, 76, 78, 80, 85, 87, 90, 100, 101, 109, 112, 113, 114, 122, 122, 125, 127, 132, 134, 138, 144, 145, 148, 151, 153, 158, 160, 160, 164, 169, 171, 181, 181, 186, 188, 205, 217, 221, 224, 229, 242, 243, 248, 257, 258, 277, 302, 325, 326, 392, 397, 399, 410, 447, 448, 456, 459, 474, 476, 481, 483, 546, 549, 563, 568, 605, 610, 614, 618, 629, 630, 661, 662, 674, 675, 677, 690, 697, 700, 704, 709, 715, 723, 729, 749, 775, 776, 790, 792, 966, 967, 971, 973, 985, 987, 988, 991, 1120, 1120, 1159, 1159, 1233, 1245, 1257, 1274, 1284, 1295, 1309, 1317, 1370, 1382, 1409, 1411, 1434, 1448, 1453, 1476, 1511, 1516, 1520, 1532], "q = (1/2, 0, 0)": [40, 49, 69, 70, 71, 75, 75, 78, 79, 84, 89, 92, 102, 105, 105, 108, 110, 116, 119, 122, 122, 128, 134, 136, 140, 142, 143, 144, 151, 159, 162, 162, 163, 166, 170, 172, 176, 177, 188, 193, 202, 208, 212, 220, 234, 248, 248, 250, 256, 258, 277, 304, 317, 329, 393, 396, 400, 410, 445, 450, 455, 455, 474, 476, 481, 482, 543, 550, 568, 572, 605, 610, 613, 616, 629, 630, 659, 661, 672, 676, 683, 685, 697, 702, 703, 708, 717, 719, 730, 749, 775, 776, 790, 793, 965, 968, 971, 974, 985, 988, 989, 991, 1120, 1120, 1159, 1159, 1234, 1244, 1258, 1266, 1290, 1292, 1314, 1321, 1370, 1405, 1407, 1412, 1415, 1429, 1458, 1462, 1515, 1518, 1527, 1540], "q = (1/2, 0, 1/2)": [43, 57, 66, 69, 70, 72, 74, 77, 81, 83, 91, 92, 100, 101, 106, 106, 112, 112, 121, 124, 126, 126, 133, 137, 139, 142, 144, 148, 152, 159, 159, 163, 164, 165, 167, 174, 177, 178, 186, 194, 202, 209, 212, 221, 233, 246, 249, 253, 257, 257, 277, 304, 317, 329, 393, 396, 400, 410, 445, 450, 455, 455, 474, 476, 481, 482, 543, 550, 568, 572, 605, 610, 613, 616, 629, 630, 663, 663, 668, 675, 684, 689, 696, 701, 704, 704, 716, 722, 730, 749, 775, 776, 790, 793, 965, 968, 971, 974, 985, 988, 989, 991, 1120, 1120, 1159, 1159, 1234, 1243, 1258, 1275, 1278, 1296, 1313, 1322, 1370, 1406, 1406, 1411, 1417, 1437, 1442, 1467, 1512, 1523, 1528, 1533], "q = (0, 1/2, 1/2)": [45, 57, 63, 68, 68, 77, 80, 80, 83, 85, 86, 93, 99, 102, 107, 108, 110, 115, 117, 122, 123, 126, 135, 138, 142, 144, 145, 147, 150, 151, 154, 157, 162, 166, 175, 175, 180, 182, 183, 189, 208, 213, 218, 222, 225, 235, 241, 251, 257, 263, 278, 301, 330, 340, 394, 397, 400, 408, 445, 449, 450, 457, 475, 478, 480, 481, 540, 546, 567, 568, 605, 610, 614, 617, 629, 629, 660, 667, 670, 673, 680, 688, 696, 703, 706, 710, 716, 719, 730, 749, 775, 776, 790, 793, 965, 968, 971, 973, 985, 986, 989, 990, 1120, 1120, 1159, 1159, 1233, 1245, 1248, 1272, 1285, 1290, 1325, 1326, 1361, 1382, 1409, 1410, 1429, 1452, 1458, 1466, 1514, 1521, 1523, 1534], "q = (0, 1/2, 0)": [45, 52, 63, 68, 71, 76, 79, 80, 82, 85, 90, 96, 99, 99, 101, 109, 111, 112, 120, 122, 123, 129, 129, 140, 141, 145, 145, 147, 150, 153, 157, 158, 164, 168, 172, 177, 178, 181, 181, 185, 209, 212, 220, 221, 226, 236, 242, 250, 256, 264, 277, 301, 330, 340, 394, 397, 400, 409, 445, 449, 451, 457, 475, 478, 480, 481, 540, 546, 567, 568, 606, 610, 614, 617, 629, 630, 657, 663, 673, 674, 680, 691, 695, 703, 705, 709, 714, 722, 729, 749, 775, 776, 790, 793, 965, 968, 971, 973, 985, 986, 989, 990, 1120, 1120, 1159, 1159, 1232, 1246, 1253, 1266, 1282, 1292, 1324, 1327, 1361, 1381, 1408, 1412, 1431, 1439, 1466, 1467, 1514, 1518, 1528, 1536], "q = (1/2, 1/2, 0)": [45, 53, 65, 67, 71, 76, 76, 77, 81, 83, 85, 90, 99, 106, 106, 107, 113, 119, 120, 123, 127, 128, 132, 134, 140, 145, 146, 147, 150, 153, 156, 158, 161, 161, 168, 172, 180, 184, 186, 189, 207, 210, 222, 225, 230, 240, 246, 246, 256, 259, 276, 302, 325, 326, 391, 398, 399, 410, 447, 448, 456, 459, 474, 476, 481, 483, 546, 549, 563, 568, 605, 610, 614, 618, 629, 630, 660, 661, 671, 674, 681, 689, 695, 701, 704, 712, 716, 720, 729, 749, 775, 776, 790, 792, 966, 967, 971, 973, 985, 987, 988, 991, 1120, 1120, 1159, 1159, 1234, 1246, 1256, 1270, 1290, 1292, 1311, 1316, 1370, 1383, 1408, 1410, 1438, 1439, 1463, 1473, 1512, 1518, 1518, 1538]}, "dispersion_cm-1": {"(ζ, 0, 0)": {"ζ = 0": [0, 0, 0, 44, 45, 49, 50, 73, 75, 82, 95, 97, 98, 103, 104, 107, 107, "…", 1496, 1507, 1519, 1526, 1532], "ζ = 1/4*": [21, 41, 58, 61, 65, 68, 70, 79, 80, 82, 92, 94, 99, 100, 101, "…", 1487, 1511, 1519, 1526, 1537], "ζ = 1/2": [40, 49, 69, 70, 71, 75, 75, 78, 79, 84, 89, 92, 102, 105, 105, "…", 1462, 1515, 1518, 1527, 1540]}, "(0, ζ, 0)": {"ζ = 0": [0, 0, 0, 44, 45, 49, 50, 73, 75, 82, 95, 98, 98, 103, 104, 107, 107, "…", 1506, 1515, 1519, 1523, 1532], "ζ = 1/4*": [26, 45, 56, 63, 63, 68, 70, 76, 79, 83, 91, 97, 97, 101, 104, "…", 1497, 1510, 1520, 1528, 1534], "ζ = 1/2": [45, 52, 63, 68, 71, 76, 79, 80, 82, 85, 90, 97, 99, 99, 101, 109, "…", 1467, 1514, 1518, 1528, 1536]}, "(0, 0, ζ)": {"ζ = 0": [0, 0, 0, 44, 45, 49, 50, 73, 79, 82, 95, 98, 98, 103, 105, 107, 113, "…", 1421, 1507, 1519, 1521, 1532], "ζ = 1/4*": [11, 14, 21, 34, 39, 54, 56, 65, 80, 83, 91, 94, 102, 105, 107, "…", 1420, 1507, 1517, 1523, 1531], "ζ = 1/2": [20, 23, 27, 27, 36, 54, 59, 61, 80, 83, 90, 90, 105, 106, 106, "…", 1419, 1507, 1516, 1525, 1531]}}, "density_of_states": {"bin_width_cm-1": 100, "percent_of_modes": [10, 21, 9, 4, 7, 3, 10, 9, 0, 6, 0, 3, 5, 3, 5, 3]}, "mean_frequency_cm-1": 576, "mean_frequency_by_element_cm-1": {"Ba": 97, "Zn": 184, "B": 910, "O": 522}, "debye_temperature_of_the_mean_frequency_K": 1105, "widest_gap_cm-1": 170, "branch_groups": [{"branches": 54, "range_cm-1": [0, 340], "kinetic_energy_percent": {"O": 58, "Ba": 22, "Zn": 10}}, {"branches": 4, "range_cm-1": [391, 410], "kinetic_energy_percent": {"O": 98}}, {"branches": 4, "range_cm-1": [445, 462], "kinetic_energy_percent": {"O": 89}}, {"branches": 4, "range_cm-1": [474, 484], "kinetic_energy_percent": {"O": 79, "B": 21}}, {"branches": 2, "range_cm-1": [540, 553], "kinetic_energy_percent": {"O": 81, "B": 15}}, {"branches": 2, "range_cm-1": [563, 576], "kinetic_energy_percent": {"O": 81, "B": 13}}, {"branches": 4, "range_cm-1": [603, 618], "kinetic_energy_percent": {"O": 69, "B": 31}}, {"branches": 2, "range_cm-1": [627, 636], "kinetic_energy_percent": {"O": 73, "B": 27}}, {"branches": 14, "range_cm-1": [657, 757], "kinetic_energy_percent": {"B": 71, "O": 29}}, {"branches": 2, "range_cm-1": [775, 777], "kinetic_energy_percent": {"O": 99}}, {"branches": 2, "range_cm-1": [790, 793], "kinetic_energy_percent": {"O": 96}}, {"branches": 4, "range_cm-1": [963, 974], "kinetic_energy_percent": {"O": 87, "B": 13}}, {"branches": 4, "range_cm-1": [983, 991], "kinetic_energy_percent": {"O": 88, "B": 12}}, {"branches": 2, "range_cm-1": [1120, 1120], "kinetic_energy_percent": {"B": 52, "O": 48}}, {"branches": 2, "range_cm-1": [1158, 1160], "kinetic_energy_percent": {"B": 53, "O": 47}}, {"branches": 8, "range_cm-1": [1231, 1328], "kinetic_energy_percent": {"B": 68, "O": 32}}, {"branches": 12, "range_cm-1": [1361, 1540], "kinetic_energy_percent": {"B": 73, "O": 27}}], "zero_point_energy_meV_per_atom": 107.2, "vibrational_free_energy_meV_per_atom": {"50 K": 107, "100 K": 105, "200 K": 96, "298 K": 81, "600 K": 6, "1000 K": -142}, "vibrational_entropy_J_per_K_mol_atoms": {"50 K": 1.8, "100 K": 5.5, "200 K": 12.1, "298 K": 17.4, "600 K": 29.8, "1000 K": 40.9}, "isochoric_heat_capacity_J_per_K_mol_atoms": {"50 K": 3.5, "100 K": 7.3, "200 K": 11.8, "298 K": 14.9, "600 K": 20.4, "1000 K": 22.9}, "isochoric_specific_heat_at_298_K_J_per_g_K": 0.524, "mean_on_site_force_constant_N_per_m": {"Ba": 93, "Zn": 196, "B": 656, "O": 399}, "rms_displacement_along_one_axis_at_298_K_Å": {"Ba": 0.103, "Zn": 0.105, "B": 0.102, "O": 0.118}, "rms_displacement_along_one_axis_at_0_K_Å": {"Ba": 0.039, "Zn": 0.046, "B": 0.057, "O": 0.063}, "rms_displacement_by_axis_at_298_K_Å": {"Ba": {"a": 0.093, "b": 0.094, "c": 0.117}, "Zn": {"a": 0.091, "b": 0.089, "c": 0.125}, "B": {"a": 0.088, "b": 0.087, "c": 0.124}, "O": {"a": 0.092, "b": 0.091, "c": 0.156}}}, "structure": {"cell": {"a": 7.163, "b": 7.203, "c": 11.794, "alpha": 96.45, "beta": 94.33, "gamma": 119.74}, "sites": [["Ba", "2i", 0.1544, 0.3182, 0.4467], ["Ba", "2i", 0.2364, 0.4192, 0.7915], ["Zn", "2i", 0.3927, 0.8626, 0.086], ["B", "2i", 0.1226, 0.0488, 0.132], ["B", "2i", 0.1338, 0.8232, 0.8811], ["B", "2i", 0.2498, 0.4292, 0.1238], ["B", "2i", 0.2501, 0.9204, 0.3753], ["B", "2i", 0.3615, 0.8275, 0.6299], ["B", "2i", 0.4957, 0.2167, 0.6308], ["O", "2i", 0.0387, 0.3879, 0.1279], ["O", "2i", 0.0537, 0.8904, 0.3813], ["O", "2i", 0.0888, 0.9861, 0.8679], ["O", "2i", 0.1477, 0.8778, 0.1267], ["O", "2i", 0.1948, 0.6301, 0.6276], ["O", "2i", 0.2894, 0.2601, 0.1345], ["O", "2i", 0.2943, 0.7512, 0.3713], ["O", "2i", 0.3303, 0.0062, 0.6373], ["O", "2i", 0.3374, 0.86, 0.9054], ["O", "2i", 0.4127, 0.6174, 0.1072], ["O", "2i", 0.4266, 0.1296, 0.3756], ["O", "2i", 0.4612, 0.3799, 0.6265]], "relaxed_in": "r²SCAN", "starting_structure": "a measured one from the Crystallography Open Database"}, "ground_state": {"method": "r²SCAN", "program": "dft", "energy_above_hull_meV_per_atom": 11, "magnetic_order": "none"}, "notes_on_the_results": {"notes": ["The optical frequencies at Γ are without the shift of the longitudinal modes, which takes none above the highest.", "The zone's boundary is listed only where a wave doubles the cell. The softest mode there has 57% of its kinetic energy on Ba and 31% on O."]}, "run_times": {"this_property": ["r²SCAN single point, 568 runs: from 13 s (42 atoms, 32 k-points) to 45 s (84 atoms, 16 k-points) on 16 vCPUs (AMD EPYC), summing to 4.2 h.", "r²SCAN DFPT permittivity and Born charges with their ground state (42 atoms, 24 k-points, further k-points of its own for the field's response): 44 s on 16 vCPUs (AMD EPYC).", "phonopy, phonon spectrum and thermal properties from given force constants (42 atoms): 69 s on 4 vCPUs (Intel Xeon).", "phonopy, phonon density of states from given force constants (42 atoms): 20 s on 4 vCPUs (Intel Xeon).", "phonopy, phonon dispersion from given force constants (42 atoms): 2 s on 4 vCPUs (Intel Xeon).", "Together these used 68 vCPU-hours."]}}